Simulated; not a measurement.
{"formula": "Cd4ZnSe5", "space_group": "R3m", "property": "electronic permittivity and Born charges", "method": {"name": "HSE06 perturbation theory, with the ions held, on the structure from r²SCAN+rVV10", "program": "dft", "known_error": "In our tests of HSE06 on 19 crystals without moments, the electronic permittivity was typically 2% from the measured one, and at worst 35% too low."}, "notes": ["Those differ slightly, which adds to the error of any difference between the runs, and can by itself fail a check.", "The structure's stability wasn't tested in HSE06."], "caution": "Some of these results are doubtful; see the notes after them.", "values": {"electronic_permittivity": null, "refractive_index": null, "principal_refractive_indices": null, "birefringence": null, "reflectance_below_the_gap": null, "electronic_polarisability_Å3_per_formula_unit": null, "electronic_permittivity_tensor": null, "born_charges_e": null}, "structure": {"cell": {"a": 4.24, "c": 52.336}, "sites": [["Cd", "3a", 0, 0, 0], ["Cd", "3a", 0, 0, 0.1965], ["Cd", "3a", 0, 0, 0.4018], ["Cd", "3a", 0, 0, 0.5983], ["Zn", "3a", 0, 0, 0.7986], ["Se", "3a", 0, 0, 0.0503], ["Se", "3a", 0, 0, 0.2468], ["Se", "3a", 0, 0, 0.4523], ["Se", "3a", 0, 0, 0.6485], ["Se", "3a", 0, 0, 0.8452]], "relaxed_in": "r²SCAN+rVV10", "starting_structure": "a calculated one from the Alexandria database"}, "ground_state": {"method": "r²SCAN+rVV10", "program": "dft", "energy_above_hull_meV_per_atom": 18, "magnetic_order": "none"}, "notes_on_the_results": {"notes": ["The numbers that follow are only as calculated, and are too unsure to count as results. The response to a field didn't converge with the k-points of our usual mesh, and a run on a finer one gave no result.", "Electronic permittivity ε∞, with the ions held: 5.83 in the plane of a and b and 5.89 along c, with a mean of 5.85. Well below the gap and above the vibrations, the mean gives a refractive index of 2.419, and the birefringence is 0.013, with the higher index for a field along c.", "Born charges in e, as means over directions, with their range over an element's sites: Cd +2.19 to +2.21, Zn +2.19, Se −2.22 to −2.18.", "Where the gap without exact exchange is narrow or closed, as it is here, HSE06's electronic permittivity can be far off.", "The remaining notes are on the crystal's structure and ground state.", "At its size, the gap in r²SCAN+rVV10 is typically 20 to 40% too narrow, by our tests, and can be under half the real one."]}, "run_times": {"this_property": ["HSE06 single point (10 atoms, 25 k-points): 21 s on 16 vCPUs (AMD EPYC).", "HSE06 DFPT permittivity and Born charges with their ground state (10 atoms, 25 k-points): 10 min on 16 vCPUs (AMD EPYC).", "r²SCAN DFPT permittivity and Born charges with their ground state (10 atoms, 25 k-points): 1.8 min on 4 vCPUs (AMD EPYC).", "r²SCAN DFPT permittivity and Born charges with their ground state (10 atoms, 100 k-points, 675-point k-mesh for the density and further k-points of its own for the field's response): 94 s on 16 vCPUs (AMD EPYC).", "HSE06 DFPT permittivity and Born charges with their ground state, unfinished (10 atoms, 128 k-points): 10 h on 32 vCPUs (AMD EPYC).", "Together these used 323 vCPU-hours."]}}